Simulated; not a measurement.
{"formula": "Li2AuVO2", "space_group": "P-3m1", "property": "relaxed structure and formation energy", "method": {"name": "r²SCAN", "program": "dft", "known_error": "On oxides and halides in our tests, it missed measured formation enthalpies by 0.07 eV per atom and volumes by 1% on average. Its competing phases and elements may have used any of our builds. Put on one zero, their energies agreed within 0.13 meV per atom in nine of ten, but about one magnetic run in fifty ended in another state."}, "notes": ["A learned potential took the relaxation's first steps, and DFT finished it. No distortion of lower symmetry was looked for, except any that an order of spins or orbitals brings, so the crystal may be unstable against one.", "The values with spin–orbit coupling rest on a further run, with no atom moved and the spins started along c. All the others leave it out.", "The hull is built from a list of measured and predicted phases of these elements, in the same method. Most of those were relaxed by a learned potential and then loosely by DFT, which in a few left the potential's cell as it was.", "In our tests the cohesive energies of 22 transition metals missed by 0.4 eV per atom on average, and a compound carries its elements' errors in proportion.", "The states at the Fermi level are averaged over about 0.1 eV.", "A label such as Li1 counts that element's sites, in the structure's order.", "The formation energy is relative to bcc Li, fcc Au, bcc V and O₂ molecules.", "Our list of phases has no other structure of this formula, so none was compared.", "Without a U, r²SCAN can turn an insulating oxide or halide with moments into a metal.", "r²SCAN can give a metal moments that are too large, or that the real one lacks, and can choose the wrong order."], "values": {"formation_energy_eV_per_atom": -1.84, "energy_above_hull_meV_per_atom": 60, "cohesive_energy_eV_per_atom": 4.66, "band_gap_eV": 0.0, "states_at_fermi_level_per_eV_per_atom": 0.34, "unenhanced_sommerfeld_coefficient_mJ_per_K2_per_mol_of_atoms": 0.8, "density_g_per_cm3": 7.37, "volume_Å3_per_atom": 11.04, "magnetic_order": "antiferromagnetic", "kind_of_order_is_decided_in_this_method": true, "net_moment_μB_per_formula_unit": 0.0, "formation_energy_with_spin_orbit_eV_per_atom": -1.842, "band_gap_with_spin_orbit_eV": 0.0, "states_at_fermi_level_with_spin_orbit_per_eV_per_atom": 0.33, "dimensions_of_bonding": 3, "is_polar": false, "nearest_neighbours_Å": {"Li–O": 1.97, "V–O": 2.01, "Li–Au": 2.7}, "neighbours": {"Li1": "6 Au at 2.70 Å and 6 Li at 2.88 Å [cuboctahedron]", "Li2": "6 O at 2.11 Å [LiO₆ octahedron, angles 86 to 94°]", "Li3": "3 O at 1.97 Å, 3 V at 2.81 Å, 6 Li at 2.88 Å and 3 Au at 2.91 Å", "Au": "6 Li (3 at 2.70 and 3 at 2.91 Å) and 6 Au at 2.88 Å [cuboctahedron]", "V": "6 O (3 at 2.01 and 3 at 2.06 Å) [VO₆ octahedron]", "O1": "3 Li at 1.97 Å and 3 V at 2.06 Å [OLi₃V₃ octahedron]", "O2": "3 V at 2.01 Å and 3 Li at 2.11 Å [OV₃Li₃ octahedron, uneven bonds]"}, "shortest_distances_of_other_pairs_Å": {"V–V": 2.88}, "lowest_mixture_of_other_formulas": [{"formula": "LiVO2", "space_group": "P6_3/mmc", "share_of_atoms": 0.667, "formation_energy_eV_per_atom": -2.583, "structure_is_by_analogy": true}, {"formula": "LiAu", "space_group": "Pmma", "share_of_atoms": 0.333, "formation_energy_eV_per_atom": -0.534, "structure_is_by_analogy": true}], "energy_above_that_mixture_meV_per_atom": 60}, "structure": {"cell": {"a": 2.881, "c": 18.426}, "sites": [["Li", "1a", 0, 0, 0], ["Li", "1b", 0, 0, 0.5], ["Li", "2d", "1/3", "2/3", 0.245], ["Au", "2d", "1/3", "2/3", 0.8844], ["V", "2d", "1/3", "2/3", 0.6318], ["O", "2c", 0, 0, 0.3026], ["O", "2d", "1/3", "2/3", 0.4297]], "relaxed_in": "r²SCAN", "before_relaxation": {"source": "a calculated one, made by putting other elements into a structure from the Materials Project or the Crystallography Open Database and relaxing it with the learned potential PET-OMat", "space_group": "P-3m1", "cell": {"a": 2.985, "c": 18.163}, "sites": [["Li", "1a", 0, 0, 0], ["Li", "1b", 0, 0, 0.5], ["Li", "2d", "1/3", "2/3", 0.2383], ["Au", "2d", "1/3", "2/3", 0.8863], ["V", "2d", "1/3", "2/3", 0.6346], ["O", "2c", 0, 0, 0.3], ["O", "2d", "1/3", "2/3", 0.4266]]}}, "notes_on_the_results": {"notes": ["Through its 6 O, Li2 shares edges with 6 Li and 6 V, and corners with 6 V. Through its 3 O, Li3 shares edges with 3 V, and corners with 6 Li (Li–O–Li 94°) and 3 V. Through its 6 O, V shares edges with 6 Li and 6 V, and corners with 6 Li. That count leaves out Au.", "In its magnetic order, a distortion strains the crystal by up to 0.8% and shifts atoms by up to 0.06 Å, which is averaged out in the structure that is given. Before that averaging, V has 6 O at 1.99 to 2.09 Å."]}, "run_times": {"relaxation_and_ground_state": ["r²SCAN single point, 4 runs (12 atoms): from 10 s (441 k-points, light settings) to 38 s (441 k-points, spin-polarised, light settings) on 4 vCPUs (Intel Xeon), summing to 93 s.", "r²SCAN single point, 16 runs (spin-polarised): from 9 s (12 atoms, 450 k-points, light settings) to 3.9 min (48 atoms, 144 k-points, light settings) on 16 vCPUs (Intel Xeon), summing to 18 min.", "r²SCAN relaxation, 4 runs (spin-polarised): from 26 s (12 atoms, 441 k-points, 7 steps) to 63 s (24 atoms, 140 k-points, 7 steps) on 16 vCPUs (Intel Xeon), summing to 2.9 min.", "r²SCAN single point with band energies (24 atoms, 384 k-points, bands at 229 k-points, spin-polarised): 2.4 min on 16 vCPUs (Intel Xeon).", "r²SCAN single point with density of states (24 atoms, 100 k-points, 800-point k-mesh for the density of states, spin-polarised): 2.0 min on 16 vCPUs (Intel Xeon).", "r²SCAN+SOC single point with density of states (24 atoms, 100 k-points, 800-point k-mesh for the density of states): 4.5 min on 16 vCPUs (Intel Xeon).", "Together these used 8.1 vCPU-hours."]}}